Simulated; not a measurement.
{"fragment": "SiI2", "formula": "SiI2", "face": "NiSi(111)", "about": "Part of a network of reactions for the thermal atomic layer deposition of NiSi on itself. The slab was cut from the crystal at rev-vdW-DF2's lattice (a = 5.156, b = 3.364, c = 5.600 Å), and is 8.2 Å thick, with its lowest 57% of atoms held and Ni and Si outermost. In rev-vdW-DF2 it had the lowest surface energy, by only 1 to 3%, of 39 endings of 9 low-index faces that aren't polar, each in its smallest cell, at chemical potentials midway between those of the film's equilibria with its two neighbouring solids. In rev-vdW-DF2's tests of this slab with Cl, CO and an adatom, a finer k-mesh than the energies' moved an energy of adsorption by up to 0.01 eV (0.8%), a wider cell (where the site was the same) by 0.009 eV (0.7%), and more held layers by 0.03 eV (2.3%), where the percentages are of those energies' mean size.", "method": "Plane-wave PAW DFT. rev-vdW-DF2 made the structures and vibrations, from starts that learned potentials proposed, and r²SCAN+rVV10, optB88-vdW and RPBE are single points on those structures. optB88-vdW is close kin to rev-vdW-DF2, so their agreement shows little, and RPBE has no dispersion, so it binds large fragments too weakly. A star marks what is adsorbed. Each fragment is alone in its cell on a clean face, where a film that grows is crowded and rough. Energies are electronic, with no zero-point energy unless they say so. The slab is Ni42Si48, with its lowest 51 atoms held, in a cell of 1.16 nm² by 25 Å, with a dipole correction. Its k-mesh is 2×2 shifted for structures and 3×3 shifted for energies, which are extrapolated from a Gaussian smearing of 0.2 eV. Each energy had a search for lower electronic states. rev-vdW-DF2's also tested for a magnet, and the other methods have spin only where it found one. Free molecules and solids were relaxed in rev-vdW-DF2 too, in cells and meshes of their own, and each method has one cutoff for them and the slab. Atoms count as bonded within 1.22 times the sum of their covalent radii plus 0.1 Å, and hollows of different stacking aren't told apart. Wavenumbers are with the slab held still, so by the reduced mass the stretch of a bond to one of its atoms is too low, by up to about half where that atom is much the lighter.", "search": "The learned potential PET-MAD relaxed 112 starts, which were made by docking it at random sites. It then tried 64 changes to the lowest. Another learned potential relaxed 144 more starts. DFT relaxed 6 of the proposed structures.", "known_errors": ["Against 9 binding energies of H, O and small molecules on Ru, Rh and Ir, derived from measurements, the mean absolute error was 0.33 eV (29% of the mean size) in rev-vdW-DF2, 0.49 (43%) in r²SCAN+rVV10, 0.33 (29%) in optB88-vdW and 0.29 (25%) in RPBE. In rev-vdW-DF2, all of them were too strong. RPBE's error is mostly that of NH₃ and two alkanes, which it binds too weakly or not at all. In rev-vdW-DF2, 7 differences between them of over 0.2 eV (0.61 on average) were 25% off, and 100% had the right sign. So rev-vdW-DF2 missed our pass mark (0.2 eV and 25%, with differences under 50% off and 85% right in sign). Trends between faces are barely tested. No measured case had a halogen, a precursor or a large ligand, or was on Mo or a compound.", "A random 75 early fragments were searched again, about three times as hard and from another seed. In rev-vdW-DF2 that found a state over 0.1 eV lower (3% of a mean formation energy) in 6 of them, by at most 0.8 eV. The larger ones among them had had about 50 to 65 starts on PET-MAD, where later ones have 112."], "first_starts_that_became_something_else_on_PET-MAD": {"SiI* + I*": 46, "2 I* + Si*": 16}, "adsorption_energy_eV": {"reaction": "SiI2(g) → SiI2*", "rev-vdW-DF2": -2.76, "r²SCAN+rVV10": -3.34, "optB88-vdW": -2.66, "RPBE": -1.81, "range": "1.53 eV, 58% of their mean size (0.68 eV without RPBE)", "signs": "agree"}, "formation_energy_eV": {"reaction": "2 HI(g) + SiH4(g) → SiI2* + 3 H2(g)", "rev-vdW-DF2": -2.84, "r²SCAN+rVV10": -3.15, "optB88-vdW": -2.78, "RPBE": -1.83, "range": "1.32 eV, 50% of their mean size (0.37 eV without RPBE)", "signs": "agree"}, "desorption": {"about": "Whole, by detailed balance with an ideal gas, assuming that every collision sticks with no barrier, on 15 sites a nm². It may react sooner. The adsorbate's atoms vibrate harmonically on a rigid slab, with imaginary modes and those under 50 cm⁻¹ raised to that, which understates the entropy of what is loosely bound.", "°C": [200, 300, 400], "rev-vdW-DF2_zero_point_change_on_adsorbing_eV": 0.03, "free_energy_of_adsorption_at_10_Pa_eV": {"rev-vdW-DF2": [-1.38, -1.11, -0.84], "r²SCAN+rVV10": [-1.96, -1.69, -1.42], "optB88-vdW": [-1.28, -1.01, -0.74], "RPBE": [-0.43, -0.16, 0.11]}, "log10_rate_constant_per_s": {"rev-vdW-DF2": [-11.0, -6.1, -2.7], "r²SCAN+rVV10": [-17.2, -11.2, -7.0], "optB88-vdW": [-10.0, -5.3, -2.0], "RPBE": [-0.9, 2.2, 4.4], "range": [16.3, 13.4, 11.4], "range_without_RPBE": [7.2, 5.9, 5.0]}}, "in_rev-vdW-DF2": {"bonded": "I to 1 Si; Si to 1 Ni and 3 Si", "bonds_to_the_slab_Å": {"I1–Si(s)": [2.53], "Si2–Ni(s)": [2.26], "Si2–Si(s)": [2.36, 2.46, 2.9]}, "own_bonds_Å": {"Si2–I3": 2.5}, "bader_charge_e": -0.32, "bader_charges_e": {"I1": -0.4, "Si2": 0.51, "I3": -0.43}, "work_function_eV": {"clean": 4.92, "with_it": 4.97}, "d_band_centre_of_the_bonded_atoms_when_clean_eV": -2.02, "largest_move_of_a_slab_atom_Å": 0.88, "wavenumbers_cm-1": "20 25 35 48 77 128 186 313 365", "poses_and_their_eV_above_it_on_the_structures_mesh": [["I to 1 Si; Si to 1 Ni and 3 Si", 0.0], ["Si to 2 Si", 0.08], ["I to 1 Si; Si to 1 Ni and 1 Si", 0.35]], "structure_Å": "I1 0.00 0.00 2.45; Si2 -2.75 0.98 1.04; I3 -3.63 1.42 3.34; Si(s) 0.45 -0.18 -0.04; Si(s) -1.85 2.77 -0.21; Si(s) -2.85 -1.17 -0.15; Ni(s) -4.49 0.53 -0.33; Si(s) -4.60 2.77 -0.31"}, "doubts": ["Some of these results are doubtful; see the notes after them."], "notes_on_the_results": {"doubts": ["It moves an atom of the slab by 0.88 Å, so it doesn't simply lie on the face as that was cut.", "In DFT 1 of its 6 starts didn't stay whole, and the lowest of those became SiI* + I*, so this minimum may be a high and short-lived one, whose energy is no guide to how strongly the face binds it."]}, "run_times": ["a search for a fragment's poses with the learned potential PET-MAD (93 atoms): 407 s on 16 vCPUs (AMD EPYC).", "relaxations with a learned potential, and not DFT (93 atoms): 25 s on one shared H100.", "rev-vdW-DF2 relaxation of a slab, 7 runs (90 to 93 atoms): 40 to 110 s each on 16 vCPUs (AMD EPYC, Intel Xeon).", "rev-vdW-DF2 single point on a slab, with a search for lower electronic states, 4 runs (90 to 93 atoms): 27 to 528 s each on 16 vCPUs (AMD EPYC, Intel Xeon).", "r²SCAN+rVV10 single point on a slab, with a search for lower electronic states, 2 runs (90 to 93 atoms): 126 to 158 s each on 16 vCPUs (AMD EPYC).", "optB88-vdW single point on a slab, with a search for lower electronic states, 2 runs (90 to 93 atoms): 44 to 195 s each on 16 vCPUs (AMD EPYC, Intel Xeon).", "RPBE single point on a slab, with a search for lower electronic states, 2 runs (90 to 93 atoms): 29 to 90 s each on 16 vCPUs (AMD EPYC).", "rev-vdW-DF2 force constants of an adsorbate by finite differences in the DFT code (93 atoms): 328 s on 16 vCPUs (AMD EPYC)."]}